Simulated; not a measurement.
{"series": "Ions by the loss of Cl from GaClₙ(AsH3), in the gas", "what_changes": "the number of Cl ligands, n", "about": "These values are gathered from the members' own records, and the series may have further members that aren't given here. A pair of members is compared in the methods that have both. The methods disagree on it if two put it in opposite orders, each by more than any stated margin, and it's otherwise too close to tell if one is within that margin. Signs are counted likewise. A percentage is null where the mean size is within the margin. Agreement between methods doesn't show that they're right.", "quantities": [{"quantity": "the threshold at 0 K of dissociative attachment, with the electron on what is lost, in eV"}, {"quantity": "the threshold at 0 K of dissociative ionisation, in eV", "methods_and_checks": ["A threshold is the least energy that an electron has to bring for the parts at rest, with no barrier or resonance calculated, and a negative one means that the step gives out energy. Single points in PySCF, in a triple-zeta basis with diffuse functions (quadruple zeta for CCSD(T)), on ωB97X-D3(BJ) structures, with a shared spin–orbit shift and, unless the value is vertical, zero-point energy. A member may never have been made. Each ion has the lowest form that any start reached. Other isomers weren't searched for, and may lie lower. The check that follows covers only the members that are marked as within it. On 16 measured thresholds of dissociative ionisation (of halomethanes, three hydrides and three carbonyls), ωB97M-V is off by a mean of 0.25 eV (2.1%), which passes the limit of 3% that was set beforehand, as do its trends."], "members": [{"member": "e⁻ + GaCl(AsH3) → Ga(AsH3)⁺ + Cl + 2 e⁻", "ωB97M-V": 10.1, "PBE0-D3(BJ)": 10.08, "r²SCAN-D4": 10.24, "B2GP-PLYP-D3(BJ)": 10.03, "CCSD(T)": 10.08}, {"member": "e⁻ + GaCl2(AsH3) → GaCl(AsH3)⁺ + Cl + 2 e⁻", "ωB97M-V": 10.64, "PBE0-D3(BJ)": 10.62, "r²SCAN-D4": 10.73, "B2GP-PLYP-D3(BJ)": 10.57, "CCSD(T)": 10.64}, {"member": "e⁻ + GaCl3(AsH3) → GaCl2(AsH3)⁺ + Cl + 2 e⁻", "ωB97M-V": 11.07, "PBE0-D3(BJ)": 11.02, "r²SCAN-D4": 11.1, "B2GP-PLYP-D3(BJ)": 11.02, "CCSD(T)": 11.06}], "agreement": {"margin": 0.05, "all methods": {"on_each_member's_sign": {"agree": 3, "disagree": 0}, "on_each_pair's_order": {"agree": 3, "disagree": 0}}, "PBE0-D3(BJ) against ωB97M-V": {"on_each_member's_sign": {"agree": 3, "disagree": 0}, "on_each_pair's_order": {"agree": 3, "disagree": 0}, "mean_difference": -0.03, "mean_absolute_difference_as_percent_of_the_mean_size": 0.3, "mean_absolute_difference_in_changes_between_members_as_percent_of_their_mean_size": 3.1}, "r²SCAN-D4 against ωB97M-V": {"on_each_member's_sign": {"agree": 3, "disagree": 0}, "on_each_pair's_order": {"agree": 3, "disagree": 0}, "mean_difference": 0.0867, "mean_absolute_difference_as_percent_of_the_mean_size": 0.8, "mean_absolute_difference_in_changes_between_members_as_percent_of_their_mean_size": 11.3}, "B2GP-PLYP-D3(BJ) against ωB97M-V": {"on_each_member's_sign": {"agree": 3, "disagree": 0}, "on_each_pair's_order": {"agree": 3, "disagree": 0}, "mean_difference": -0.0633, "mean_absolute_difference_as_percent_of_the_mean_size": 0.6, "mean_absolute_difference_in_changes_between_members_as_percent_of_their_mean_size": 2.1}, "CCSD(T) against ωB97M-V": {"on_each_member's_sign": {"agree": 3, "disagree": 0}, "on_each_pair's_order": {"agree": 3, "disagree": 0}, "mean_difference": -0.01, "mean_absolute_difference_as_percent_of_the_mean_size": 0.1, "mean_absolute_difference_in_changes_between_members_as_percent_of_their_mean_size": 2.1}}}, {"quantity": "the threshold at 0 K of dissociative attachment, with the electron on what remains, in eV"}]}